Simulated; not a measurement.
{"formula": "Li4MnCl6F", "space_group": "I-4m2", "property": "effective masses", "method": {"name": "r²SCAN+U without spin–orbit coupling or phonons, as the bare bands' conductivity masses, averaged over each edge's carriers at 300 K", "program": "The DFT code and BoltzTraP2 26.3.1", "known_error": "We have no test on magnets, whose masses depend strongly on the functional and the U."}, "notes": ["A carrier's mass is the harmonic mean over directions.", "The distance to the next band is the least at one k-point, among the states within 0.1 eV of the edge.", "A density-of-states mass is that of one band with both spins which would hold as many carriers.", "The moments are held in their order, which a real crystal may have lost at 300 K. Another order, even of nearly the same energy, can halve or double a heavy mass.", "These masses can depend strongly on the U, and with the same U two codes differed by a quarter in one of our tests. Real carriers in such a crystal may hop as small polarons, which are left out.", "Coordinates of k are in the reciprocal axes of the conventional cell.", "The remaining notes are on the crystal's structure and ground state.", "In our tests on five chlorides and bromides, the gap in r²SCAN with a U was up to 1.5 eV too narrow. We have tested no fluoride, whose gap may be several eV too narrow.", "r²SCAN+U can choose the wrong magnetic order, or give one to a crystal that really has none.", "With a U, an order of the d orbitals can distort a crystal far more than it really does."], "caution": "Some of these results are doubtful; see the notes after them.", "structure": {"cell": {"a": 6.979, "c": 10.641}, "sites": [["Li", "8i", 0.2832, 0, 0.6473], ["Mn", "2a", 0, 0, 0], ["Cl", "4e", 0, 0, 0.242], ["Cl", "8g", 0.236, 0.236, 0], ["F", "2c", 0, 0.5, 0.25]], "relaxed_in": "r²SCAN+U (U = 1.7 eV on Mn)", "starting_structure": "a calculated one, made by putting other elements into a structure from the Materials Project or the Crystallography Open Database and relaxing it with the learned potential PET-OMat"}, "values": {"electron_mass_mₑ": 1.2, "electron_masses_by_direction_mₑ": {"in the ab plane": 1.1, "along c": 1.3}, "electron_density_of_states_mass_mₑ": 1.0, "effective_density_of_conduction_states_at_300_K_per_cm3": 2.6e+19, "conduction_bottom_at": "zone-boundary point k = (0.5, 0.5, 0.5)", "distance_to_the_next_conduction_band_of_its_spin_eV": "over 5", "distance_to_the_conduction_bottom_of_the_other_spin_eV": 2.91, "hole_mass_mₑ": 2.2, "hole_masses_by_direction_mₑ": {"in the ab plane": 3.7, "along c": 1.2}, "hole_density_of_states_mass_mₑ": 1.6, "effective_density_of_valence_states_at_300_K_per_cm3": 4.9e+19, "valence_top_at": "Γ", "distance_to_the_next_valence_band_of_its_spin_eV": 0.5, "distance_to_the_valence_top_of_the_other_spin_eV": 0.54}, "ground_state": {"method": "r²SCAN+U", "program": "dft", "energy_above_hull_meV_per_atom": 53, "magnetic_order": "ferromagnetic"}, "notes_on_the_results": {"notes": ["Electrons, whose edge lies at the zone-boundary point k = (0.5, 0.5, 0.5): 1.14 mₑ in the ab plane and 1.32 along c, with a harmonic mean of 1.19. Their density-of-states mass, that of one band with both spins which would hold as many carriers as all their valleys do, is 1.04 mₑ. At the edge's own wavevector, the next band of its spin lies 7.27 eV higher. Among the states within 0.1 eV of the edge, that vertical distance falls to about 6.78 eV. The other spin's edge lies about 2.91 eV higher.", "The gap of these bands, 0.32 eV, is well under HSE06's, 1.38, but HSE06 can overstate the gaps of such compounds, so either may be the nearer.", "The real crystal may be a metal, without these band edges.", "The remaining notes are on the crystal's structure and ground state.", "The crystal's relaxation began in space group F-43m with 12 atoms in the primitive cell, and didn't keep that symmetry.", "The gap depends on the magnetic order: on the k-points of the final runs in r²SCAN+U, an order with opposed spins at +5.6 meV per Mn has a gap about 0.4 eV wider than the given order's."]}, "run_times": {"this_property": ["r²SCAN+U single point with band energies, 5 runs (12 atoms, 144 k-points, spin-polarised): from 7 s (bands at 27 k-points) to 79 s (bands at 320 k-points) on 16 vCPUs, summing to 3.4 min.", "BoltzTraP2, band interpolation and Boltzmann transport (12 atoms, 2 bands, 333 irreducible k-points): 3 s on 4 vCPUs (AMD EPYC).", "Together these used 54 vCPU-minutes."]}}